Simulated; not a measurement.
{"formula": "K2AgBiF6", "space_group": "P2_1/c", "property": "Bader charges", "method": {"name": "r²SCAN, with Bader's analysis of the density", "program": "our DFT code", "known_error": "In our tests on over 100 crystals, our DFT code's and VASP's mean charges of an element differed by 0.01 e in the median, and by about 0.3 e at most, in perchlorates, where our DFT code's match a calculation with all the electrons."}, "notes": ["A Bader charge is not an oxidation state: in a salt it's usually smaller, and in an alloy it also counts how the atoms share the space.", "Our own script averages the atoms' charges, and gives any maximum of the density on a bond between two like atoms of a non-metal or metalloid to those atoms.", "The values leave out spin–orbit coupling.", "The remaining notes are on the crystal's structure and ground state.", "r²SCAN puts Cu's and Ag's filled d levels too high, so such a compound's gap is typically 1 to 2 eV too narrow, and can close.", "With spin–orbit coupling a gap in r²SCAN is usually too narrow, so it needn't be nearer the real one than the gap without."], "structure": {"cell": {"a": 6.259, "b": 6.525, "c": 10.625, "beta": 123.79}, "sites": [["K", "4e", 0.2217, 0.0579, 0.7444], ["Ag", "2a", 0, 0, 0], ["Bi", "2d", 0.5, 0, 0.5], ["F", "4e", 0.1593, 0.1918, 0.4494], ["F", "4e", 0.2427, 0.7209, 0.4314], ["F", "4e", 0.376, 0.055, 0.2581]], "relaxed_in": "r²SCAN", "starting_structure": "a calculated one from the Alexandria database"}, "values": {"mean_charges_e": {"K": 0.9, "Ag": 0.79, "Bi": 2.2, "F": -0.8}, "mean_basin_volumes_Å3": {"K": 19.8, "Ag": 20.5, "Bi": 17.5, "F": 17.1}}, "ground_state": {"method": "r²SCAN", "program": "our DFT code", "energy_above_hull_meV_per_atom": 48, "magnetic_order": "none"}, "run_times": {"this_property": ["Our DFT code, r²SCAN single point with Bader charges (20 atoms, 120 k-points): 12 s on 16 vCPUs (Intel Xeon)."]}}